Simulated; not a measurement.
{"formula": "ZnS", "space_group": "F-43m", "property": "Seebeck coefficient against doping and temperature", "of": {"carriers": "holes"}, "method": {"name": "Boltzmann equation at a constant relaxation time, on r²SCAN's bands with spin–orbit coupling", "program": "The DFT code and BoltzTraP2 26.3.1", "known_error": "In our only tests with gaps over 1 eV in r²SCAN, on three oxides and TiCoSb, whose gaps reach 2.2 eV, it fell short of all 14 measured coefficients, typically by a third."}, "notes": ["BoltzTraP2 interpolated the bands from 149 k-points that symmetry leaves distinct, and misses further points near the edges by about 1 meV.", "Each mass is that of one parabolic band with as many holes and the same conductivity or Seebeck coefficient.", "While one sign of carrier conducts, the coefficient depends on how the relaxation time changes with energy, and not on its length. The second set of values has scattering in proportion to the density of states, which in doped crystals missed measurements by more, nearly always falling short, and sometimes had the wrong sign.", "Doping only moves the Fermi level in the static crystal's bands, which is crude at 10²¹ per cm³. Phonon drag and polarons are left out, and whether the crystal can be so doped or so heated isn't calculated.", "The remaining notes are on the crystal's structure and ground state.", "The gap in r²SCAN is typically 20 to 30% too narrow, by our tests."], "caution": "Some of these results are doubtful; see the notes after them.", "values": {"net_doping_per_cm3": [1e+18, 1e+19, 1e+20, 1e+21], "seebeck_coefficient_microvolt_per_K": {"300 K": [584, 388, 205, 66], "600 K": [686, 488, 293, 120], "900 K": [740, 542, 345, 162]}, "seebeck_coefficient_with_scattering_by_density_of_states_microvolt_per_K": {"300 K": [503, 309, 145, 44], "600 K": [621, 424, 236, 84], "900 K": [682, 484, 290, 118]}, "conductivity_over_relaxation_time_1e18_per_ohm_m_s": {"300 K": [0.032, 0.32, 3.2, 34], "600 K": [0.033, 0.33, 3.3, 33], "900 K": [0.033, 0.33, 3.3, 33]}, "fermi_level_below_the_valence_band_top_eV": {"300 K": [-0.1, -0.04, 0.03, 0.18], "600 K": [-0.27, -0.15, -0.02, 0.16], "900 K": [-0.46, -0.28, -0.09, 0.14]}, "conductivity_mass_in_electron_masses": {"300 K": [0.87, 0.87, 0.87, 0.83], "600 K": [0.85, 0.85, 0.85, 0.84], "900 K": [0.85, 0.85, 0.85, 0.86]}, "seebeck_mass_in_electron_masses": {"300 K": [2.0, 2.0, 2.2, 2.3], "600 K": [2.2, 2.2, 2.2, 2.3], "900 K": [2.2, 2.3, 2.3, 2.3]}, "highest_power_factor_over_relaxation_time_1e10_W_per_m_K2_s": {"300 K": 17, "600 K": 48, "900 K": 86}, "doping_at_that_power_factor_per_cm3": {"300 K": 4e+20, "600 K": 8e+20, "900 K": 1e+21}, "seebeck_coefficient_at_that_power_factor_microvolt_per_K": {"300 K": 116, "600 K": 132, "900 K": 162}, "gap_of_these_bands_eV": 2.68}, "structure": {"cell": {"a": 5.39}, "sites": [["Zn", "4a", 0, 0, 0], ["S", "4c", 0.25, 0.25, 0.25]], "relaxed_in": "r²SCAN", "starting_structure": "a measured one from the Crystallography Open Database"}, "ground_state": {"method": "r²SCAN", "program": "dft", "energy_above_hull_meV_per_atom": 0, "magnetic_order": "none"}, "notes_on_the_results": {"notes": ["The bands have a gap of 2.68 eV, against a gap of 2.70 eV without spin–orbit coupling.", "Within 0.3 eV of their top, the valence bands have maxima at Γ (one valley, shared by 2 bands) and at Γ (one valley, 0.05 eV lower).", "The highest power factor is sought among the dopings of 10¹⁷ to 10²¹ per cm³ that give the coefficient the carriers' own sign, and leave the Fermi level within 0.5 eV of the gap. At 900 K it is still rising at one of those limits."]}, "run_times": {"this_property": ["r²SCAN+SOC single point with band energies, 4 runs (2 atoms, 6×6×6 k-mesh): from 4 s (bands at 2 k-points) to 7 s (bands at 73 k-points) on 4 vCPUs (Intel Xeon), summing to 22 s.", "BoltzTraP2, band interpolation and Boltzmann transport (2 atoms, 8 bands, 149 irreducible k-points): 23 s on 4 vCPUs (AMD EPYC).", "BoltzTraP2, band interpolation and search for valleys (2 atoms, 8 bands, 149 irreducible k-points): 34 s on 4 vCPUs (AMD EPYC).", "Together these used 5.3 vCPU-minutes."]}}